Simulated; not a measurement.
{"material": "amorphous Sb₂₀Si₁₆Se₆₄", "nominal_atomic_percent": {"Sb": 20.0, "Se": 64.0, "Si": 16.0}, "how_its_cells_were_made": "A learned potential (a NEP) cooled 6 melts of about 100 atoms (starting temperature 1200 K) at 0.7 K/ps, under 0.3 GPa, and another, PET-MAD, annealed them. VASP, in r²SCAN+rVV10 without spin, then relaxed each glass's atoms and volume at 0 K. The melts were cooled under a load, which was chosen to bring six trial glasses near their measured densities. So fast a quench leaves more disorder than a real glass has, and the composition may really crystallise or unmix.", "cells": 6, "density": {"method": "The volume that VASP's r²SCAN+rVV10 gave after the learned potential's quench.", "known_error": "It was about 4% under the measured density in 32 chalcogenide glasses and films.", "g_per_cm3": 4.29}, "thermal_conductivity": {"method": "Calculated by the harmonic theory of Allen and Feldman, in r²SCAN+rVV10 without spin, by our plane-wave PAW DFT code. That relaxed each cell's atoms again at its volume, to 0.003 eV/Å, and found its force constants by perturbation theory, at 300 eV and Γ. They were interpolated to 4×4×4 wavevectors, with the long-ranged forces of the Born charges. Those forces are left out in cell 6, where the filled and empty levels at that k-point, which may be a defect's, lie within 0.5 eV, and the levels there are smeared by 0.05 eV. A mode's diffusivity sums its couplings to the others by the heat flux, and we gave that sum's delta function a Gaussian's standard deviation of 0.41 to 0.42 meV, which is four spacings of the lower half of the modes. The modes have Bose–Einstein statistics, and the structure is frozen at every temperature. Anharmonicity, the long free paths of sound waves, any electrons' heat and a film's interfaces are left out.", "known_error": "It usually reads low, and it failed its check on changes. For about 35 chalcogenide glasses and films at room temperature, it gave a median of about 0.75 of the measured value, and 0.6 to 1.15 for eight in ten. Most bulk selenides read about 0.7, as did Ge₂Sb₂Te₅, the best-measured film, while one laboratory's films and two Te-rich glasses mostly read high. It followed the changes among bulk Ge–Ga–Se glasses, but among like tellurides it did worse than assuming none. Other temperatures are unchecked, and many such glasses soften or crystallise below 600 K.", "numerical_tests": "In tests on about ten chalcogenide cells, another k-point moved the value at 300 K by up to 4%, and the recommended 500 eV by about 1% at most. Leaving out the Born charges' forces lowered it by 2 to 6%. VASP's force constants, with our own sum, gave 7% more in one cell. Twice the atoms moved GeSe₂'s by −1 ± 3%.", "at_300_k_w_per_m_k": 0.143, "its_standard_error_over_the_cells": 0.004, "by_cell_at_300_k_w_per_m_k": {"1": 0.143, "2": 0.162, "3": 0.133, "4": 0.148, "5": 0.137, "6": 0.135}, "thermal_diffusivity_at_300_k_mm2_per_s": 0.114, "by_temperature_w_per_m_k": {"100 K": 0.127, "150 K": 0.136, "200 K": 0.14, "250 K": 0.142, "300 K": 0.143, "400 K": 0.145, "500 K": 0.145, "600 K": 0.146}}, "minimum_thermal_conductivity": {"method": "Cahill and Pohl's formula, for comparison, with the speeds of sound from Voigt's averages of VASP's r²SCAN+rVV10 elastic constants. For those a learned potential proposed how the ions follow a strain.", "known_error": "It reads high. For about 35 chalcogenides, the value at 300 K was a median 1.3 times the measured one, and 1.1 to 2.1 for eight in ten. Such cells' Young's moduli average about 14% under the measured ones, so the speeds are probably a little low.", "longitudinal_and_transverse_speeds_km_per_s": [2.24, 1.2], "at_300_k_w_per_m_k": 0.26, "at_high_temperature_w_per_m_k": 0.26}, "thermodynamics": {"method": "Our harmonic sums over the same r²SCAN+rVV10 modes of our DFT code, at constant volume.", "known_error": "They weren't checked against measurements. They leave out anharmonicity, expansion, the glass transition and the configurational entropy.", "heat_capacity_j_per_g_k": {"100 K": 0.209, "150 K": 0.248, "200 K": 0.27, "250 K": 0.283, "300 K": 0.292, "400 K": 0.301, "500 K": 0.305, "600 K": 0.308}, "vibrational_entropy_at_300_k_j_per_k_and_mole_of_atoms": 39.9, "zero_point_energy_mev_per_atom": 30.6}, "vibrations": {"method": "Our sums over the same harmonic r²SCAN+rVV10 modes and Allen–Feldman diffusivities of our DFT code, with the cells pooled. A participation ratio is 1 where all atoms share a mode's energy equally.", "known_error": "They weren't checked against measurements. In four cells of various glasses, VASP's wavenumbers agreed within about 5 cm⁻¹ (root mean square). So small a cell describes the lowest band poorly, and overstates a localised mode's participation ratio.", "columns": ["per cent of the modes", "their mean diffusivity in mm²/s", "per cent of the conductivity at 300 K", "their mean participation ratio at Γ", "per cent of the infrared intensity at Γ, by the Born charges of cells 1, 2, 3, 4 and 5"], "by_wavenumber_per_cm": {"0 to 50": [16.2, 0.297, 45.2, 0.42, 1.8], "50 to 100": [24.6, 0.149, 34.3, 0.4, 6.6], "100 to 150": [15.8, 0.058, 8.4, 0.26, 8.2], "150 to 200": [12.7, 0.048, 5.4, 0.16, 19.7], "200 to 250": [14.4, 0.03, 3.8, 0.17, 6.9], "250 to 300": [0.3, 0.0, 0.0, 0.02, 0.1], "300 to 350": [1.2, 0.003, 0.0, 0.03, 1.8], "350 to 400": [3.9, 0.023, 0.6, 0.05, 19.6], "400 to 450": [7.5, 0.034, 1.7, 0.06, 25.7], "450 to 500": [3.3, 0.023, 0.5, 0.05, 9.6], "500 to 550": [0.1, 0.0, 0.0, 0.03, 0.0]}}, "dielectric_response": {"method": "Perturbation theory in r²SCAN+rVV10 by our DFT code, on one shifted k-point, with the ions' part from the harmonic modes at Γ. One soft mode can dominate that part in a cell, so these are medians over cells 1, 2, 3, 4 and 5.", "known_error": "These weren't checked against measurements, and defect levels in a quenched cell's gap can inflate them. In 99 chalcogenide cells the electronic constant was a median 6% above that of a method in VASP, and the static one 9%.", "electronic_dielectric_constant": 7.12, "static_dielectric_constant": 13.1, "mean_born_charges_e": {"Sb": 2.85, "Se": -1.5, "Si": 2.39}}, "run_times": ["r²SCAN+rVV10 relaxation, perturbation theory with a field and Allen–Feldman sums in our DFT code, 5 runs (100 atoms): 891 to 1,146 s each on 16 vCPUs (AMD EPYC).", "r²SCAN+rVV10 relaxation, perturbation theory and Allen–Feldman sums in our DFT code (100 atoms): 1,035 s on 16 vCPUs (AMD EPYC)."]}